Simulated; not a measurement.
{"formula": "La4Mg3Sn", "space_group": "R-3m", "property": "plasma frequency and Fermi velocity", "method": {"name": "r²SCAN", "program": "The DFT code and BoltzTraP2 26.3.1", "known_error": "In our tests on 28 metals, its plasma frequencies missed the measured ones by 13% in the median and were mostly too high, most of all in the magnets Fe and FeSn, at 1.7 and 2.6 times the measured."}, "notes": ["BoltzTraP2 interpolated the bands from 266 irreducible k-points. The sums over the Fermi surface are at 300 K, without spin–orbit coupling. The plasma frequency is Drude's, unscreened. All electrons are taken to have one mean free path λ, which isn't calculated. Correlations that make electrons heavier are left out."], "structure": {"cell": {"a": 5.608, "c": 27.559}, "sites": [["La", "6c", 0, 0, 0.1265], ["La", "6c", 0, 0, 0.3769], ["Mg", "3a", 0, 0, 0], ["Mg", "6c", 0, 0, 0.2553], ["Sn", "3b", 0, 0, 0.5]], "relaxed_in": "r²SCAN", "starting_structure": "a calculated one from the Alexandria database"}, "values": {"plasma_frequency_eV": 2.26, "rms_fermi_velocity_1e5_m_per_s": 2.4, "resistivity_times_mean_free_path_1e-16_ohm_m2": 25.5, "lowest_plasma_frequency_eV": 1.98, "highest_plasma_frequency_eV": 2.39, "resistivity_times_mean_free_path_along_best_axis_1e-16_ohm_m2": 22.8, "resistivity_times_mean_free_path_along_worst_axis_1e-16_ohm_m2": 33.5}, "ground_state": {"method": "r²SCAN", "program": "dft", "energy_above_hull_meV_per_atom": 43, "magnetic_order": "none"}, "notes_on_the_results": {"notes": ["The plasma frequency is 2.39 eV in the ab plane and 1.98 along c, with a root mean square of 2.26. On their own k-mesh, these sums have 1.06 states per eV and atom at the Fermi level.", "The resistivity times λ is 22.8 × 10⁻¹⁶ Ω m² in the ab plane and 33.5 along c, with a harmonic mean of 25.5."]}, "run_times": {"this_property": ["r²SCAN single point with band energies (8 atoms, 196 k-points, bands at 42 k-points): 17 s on 4 vCPUs (AMD EPYC).", "r²SCAN single point with band energies, 4 runs (8 atoms, 196 k-points): from 8 s (bands at 98 k-points) to 17 s (bands at 320 k-points) on 16 vCPUs (AMD EPYC), summing to 54 s.", "BoltzTraP2, band interpolation and Boltzmann transport, 3 runs (8 atoms): from 3 s (6 bands, 42 irreducible k-points) to 3 s (7 bands, 266 irreducible k-points) on 4 vCPUs (AMD EPYC), summing to 9 s.", "Together these used 16 vCPU-minutes."]}}